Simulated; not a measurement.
{"material": "amorphous SiO₂/largely crystalline HfO₂ with an oxide layer of 75% Sn and 25% Ca", "family": "dipole layers between amorphous silica and largely crystalline hafnia", "design": {"dopant": "Ca", "codopant": "Sn", "share": 75}, "added_cations_1e14_per_cm2": {"Ca": 1.81, "Sn": 5.44}, "method": "Learned potentials made this structure. NEP89 quenched the two films, and PET-MAD relaxed them, and then, with every mass set to 25 u, melted the middle of the stack at 5000 K, held it at 3200 K for 4.5 ps, cooled it to 1400 K in 9 ps and then to 100 K, and relaxed it. r²SCAN at 500 eV (PAW, Γ point, dipole correction) then relaxed it for up to 12 steps, towards 0.12 eV/Å. Atoms tagged 0 stayed where the potentials put them, and those tagged 2 moved as one body. The undoped stacks' and crystalline oxides' values were calculated beforehand in the DFT code, with the same PAW files. A threshold shift is the vacuum step of a blank, which is the same stack with a layer of HfO₂, less this stack's.", "check_against_measurements": "This method missed its check: for six elements, differences between mean shifts were 0.32 V off, where 0.25 was allowed and predicting no change gives 0.44. That supports a large change's direction, and not its size. The other quantities are unchecked. No measured shift was compared for Ca. No measured shift was compared for Sn.", "limits": "There is no silicon channel, gate metal or fixed charge, and the layer was put at the interface by hand. The potentials have no explicit long-range electrostatics. PET-MAD's energies favour large dipoles more than r²SCAN's do, so it probably exaggerates differences between layers. The slab's free faces can set its gap. The melt's height is fixed by an assumed volume for each oxide, which the added thickness mostly repeats.", "note": "This is one small glass. Its step scatters from glass to glass by 0.6 to 1.2 V, depending on the layer, so only the mean of many is a prediction. A state's shares are as the DFT code divides it among the atoms, and another division would give other shares.", "zero_of_the_shifts": "The blank only adds HfO₂ to HfO₂, which should shift nothing, yet its vacuum step lies 0.26 ± 0.05 V from that of the stack with no layer, for an unknown cause. So the zero of these shifts is unsure by about that much, and those from the blank were mostly more negative than the measured ones. This layer's mean shift is negative from the blank and positive from the stack with no layer, so the calculation doesn't show which way it moves a threshold.", "threshold_shift_of_all_cells_V": {"mean": -0.205, "standard_error": 0.081, "cells": 120, "mean_from_the_stack_with_no_layer": 0.043}, "r2SCAN": {"vacuum_step_hafnia_less_silica_eV": -2.357, "slab_gap_eV": 2.841, "highest_filled_state_shares": {"O": 0.97, "Si": 0.01, "Hf": 0.0, "Sn": 0.02, "Ca": 0.0}, "lowest_empty_state_shares": {"O": 0.56, "Si": 0.02, "Hf": 0.04, "Sn": 0.37, "Ca": 0.01}, "threshold_shift_V": 0.832, "largest_force_left_eV_per_angstrom": 0.944, "dopants": {"Ca": {"effective_coordination_number": 5.07, "oxygen_bond_angstrom": 2.38, "share_of_its_oxygens_on_Si": 0.55, "share_of_its_oxygens_on_Hf": 0.45}, "Sn": {"effective_coordination_number": 4.57, "oxygen_bond_angstrom": 1.998, "share_of_its_oxygens_on_Si": 0.52, "share_of_its_oxygens_on_Hf": 0.29}}, "Si_O_Si_bridges": 40, "oxygens_on_one_Si": 17, "O_O_bonds": 0}, "structure_from_the_learned_potentials": {"cell_angstrom": [10.5, 10.5, 29.0], "elements": "O Si Si O O O Si O O O O Si O Si Si O Si Si O O O Si Si O O O O O O O O O Si O O O Si Si O O O Si O O O O Si O Si O Si O O O O Si O O Si Si O O Si Si O O Si O Si O O O Hf O O Hf O O Hf O O O Hf Hf Hf O O Hf O O Hf O O Hf O O O Hf O O O O O O Hf Hf O O O O O O O O O O O Hf Hf O O O O O O Hf Hf O O Hf O O Hf Hf Hf O O O O Hf O Hf Hf Hf O O Sn O O Sn O Ca Ca O Sn Sn O O Sn O O Sn O O O O", "tags": "1101111001111010111110111011011110010100000000110000011001111100100100001221221122211221221112221111111221112112122212211121221222112222211112211111111111111111111111", "positions_angstrom": [[1.564, 2.428, 9.289], [1.492, 8.157, 9.366], [0.545, 3.571, 8.764], [9.445, 10.079, 13.736], [10.445, 4.414, 9.961], [6.584, 2.956, 12.393], [5.946, 2.827, 10.893], [4.433, 6.752, 5.177], [5.133, 9.379, 5.673], [10.377, 8.539, 9.785], [4.857, 5.549, 9.403], [9.524, 5.415, 10.822], [8.782, 1.902, 12.799], [8.955, 9.348, 6.814], [3.686, 9.675, 11.056], [5.259, 4.156, 5.233], [0.376, 6.808, 13.267], [1.677, 8.651, 16.439], [6.186, 7.46, 13.917], [6.163, 1.382, 10.156], [8.514, 4.574, 11.763], [8.358, 6.497, 8.068], [5.595, 0.917, 16.331], [3.42, 0.727, 11.291], [2.423, 3.985, 17.422], [4.256, 7.725, 7.615], [8.773, 6.339, 9.66], [0.026, 6.288, 11.754], [6.817, 6.023, 7.991], [4.38, 3.232, 11.16], [9.534, 6.724, 14.179], [4.26, 5.311, 15.347], [6.07, 10.45, 9.361], [9.848, 2.943, 7.79], [9.446, 10.3, 8.028], [4.981, 0.469, 17.808], [4.066, 5.213, 5.611], [0.603, 9.787, 13.723], [5.896, 3.523, 7.644], [5.955, 1.586, 5.718], [10.474, 4.151, 5.501], [6.244, 3.152, 6.098], [1.408, 8.662, 7.851], [2.59, 8.597, 5.61], [10.284, 9.016, 5.888], [8.441, 7.936, 7.388], [8.18, 3.495, 12.973], [9.323, 0.043, 11.006], [6.064, 0.06, 6.332], [7.864, 3.404, 5.911], [1.165, 8.214, 6.318], [2.559, 4.74, 5.164], [1.379, 4.453, 7.667], [7.512, 9.644, 9.46], [0.586, 7.46, 16.552], [1.242, 4.994, 6.115], [0.971, 6.608, 6.147], [2.426, 6.748, 9.194], [8.63, 0.323, 12.465], [9.198, 9.727, 9.578], [4.979, 9.499, 10.087], [6.717, 3.926, 9.965], [9.262, 3.897, 6.575], [3.867, 6.323, 8.404], [0.822, 8.377, 13.003], [5.434, 0.229, 7.831], [4.122, 8.143, 6.016], [2.362, 9.011, 10.418], [6.134, 4.733, 8.705], [9.126, 5.378, 7.217], [7.634, 10.082, 6.175], [3.843, 5.244, 7.21], [3.774, 2.471, 18.102], [5.595, 7.685, 22.02], [5.594, 10.408, 21.826], [0.39, 2.856, 17.511], [9.095, 7.685, 22.018], [7.347, 5.199, 23.781], [0.249, 7.613, 18.584], [1.96, 1.528, 18.181], [9.097, 10.408, 21.827], [0.344, 2.758, 23.831], [9.095, 3.906, 23.408], [9.19, 4.87, 19.685], [7.604, 2.307, 18.414], [3.844, 5.199, 23.781], [9.093, 2.434, 22.018], [4.135, 7.564, 18.372], [3.844, 8.007, 23.833], [7.344, 2.757, 23.836], [9.302, 10.333, 19.723], [0.342, 1.078, 20.271], [7.175, 1.225, 16.632], [9.096, 9.155, 23.41], [0.345, 8.007, 23.833], [0.346, 10.45, 23.784], [8.794, 8.862, 18.326], [2.164, 5.103, 19.679], [5.738, 3.088, 18.399], [5.806, 8.036, 16.925], [7.344, 6.237, 20.088], [5.528, 5.939, 18.156], [0.358, 9.056, 20.04], [0.344, 5.2, 23.781], [2.096, 3.905, 23.408], [7.34, 7.277, 18.261], [3.983, 6.314, 20.187], [5.45, 10.47, 15.038], [7.345, 10.448, 23.783], [3.791, 1.133, 20.095], [1.088, 9.658, 15.282], [9.097, 5.159, 21.824], [8.934, 3.668, 17.832], [2.096, 10.408, 21.826], [5.596, 5.159, 21.825], [5.596, 2.434, 22.021], [7.309, 0.77, 19.919], [5.596, 3.906, 23.408], [7.344, 6.57, 22.307], [3.578, 9.14, 19.505], [9.431, 1.175, 18.176], [0.342, 6.273, 20.224], [2.096, 2.434, 22.018], [4.649, 2.232, 16.122], [3.845, 2.758, 23.834], [3.845, 1.319, 22.309], [5.648, 4.729, 19.751], [7.346, 8.007, 23.835], [2.094, 5.159, 21.825], [2.095, 9.155, 23.409], [3.74, 3.808, 19.69], [0.501, 3.881, 19.384], [0.344, 6.569, 22.307], [5.596, 9.156, 23.41], [0.344, 1.319, 22.308], [2.094, 7.686, 22.017], [3.845, 10.449, 23.784], [3.212, 8.169, 16.514], [4.09, 9.033, 12.498], [1.961, 10.482, 19.592], [1.306, 3.233, 12.126], [7.344, 1.32, 22.31], [3.844, 6.57, 22.307], [5.346, 10.264, 19.711], [0.252, 4.628, 16.255], [2.489, 3.304, 14.61], [5.746, 6.578, 15.606], [9.73, 3.831, 13.852], [2.192, 6.69, 18.465], [5.728, 9.289, 13.508], [9.195, 6.315, 18.301], [4.861, 3.394, 14.135], [9.293, 0.07, 16.194], [6.038, 8.483, 19.315], [2.189, 5.015, 15.583], [0.778, 2.497, 13.896], [1.325, 9.443, 17.846], [7.566, 6.125, 16.344], [9.021, 5.165, 15.277], [0.103, 1.879, 15.739], [7.531, 3.672, 20.007], [2.57, 2.412, 10.958], [7.126, 10.24, 12.529], [7.416, 4.192, 14.34], [1.22, 0.652, 13.152], [1.637, 6.089, 14.005]]}, "structure_after_r2SCAN": {"cell_angstrom": [10.5, 10.5, 29.0], "elements": "O Si Si O O O Si O O O O Si O Si Si O Si Si O O O Si Si O O O O O O O O O Si O O O Si Si O O O Si O O O O Si O Si O Si O O O O Si O O Si Si O O Si Si O O Si O Si O O O Hf O O Hf O O Hf O O O Hf Hf Hf O O Hf O O Hf O O Hf O O O Hf O O O O O O Hf Hf O O O O O O O O O O O Hf Hf O O O O O O Hf Hf O O Hf O O Hf Hf Hf O O O O Hf O Hf Hf Hf O O Sn O O Sn O Ca Ca O Sn Sn O O Sn O O Sn O O O O", "tags": "1101111001111010111110111011011110010100000000110000011001111100100100001221221122211221221112221111111221112112122212211121221222112222211112211111111111111111111111", "positions_angstrom": [[1.502, 2.402, 9.288], [1.519, 8.127, 9.35], [0.545, 3.571, 8.764], [9.866, 10.421, 13.515], [10.415, 4.451, 9.918], [6.793, 2.98, 12.324], [6.06, 2.752, 10.876], [4.433, 6.752, 5.177], [5.133, 9.379, 5.673], [10.434, 8.566, 9.8], [4.856, 5.537, 9.41], [9.593, 5.546, 10.738], [9.069, 2.15, 12.6], [8.955, 9.348, 6.814], [3.766, 9.755, 10.772], [5.259, 4.156, 5.233], [0.563, 7.05, 13.03], [2.124, 9.072, 15.939], [6.207, 7.748, 13.504], [6.28, 1.312, 10.152], [8.526, 4.803, 11.683], [8.358, 6.497, 8.068], [5.849, 1.296, 15.911], [3.488, 0.717, 10.275], [2.77, 4.395, 17.117], [4.256, 7.725, 7.615], [8.805, 6.455, 9.626], [0.154, 6.441, 11.574], [6.817, 6.023, 7.991], [4.5, 3.006, 11.306], [9.791, 6.916, 14.024], [4.516, 5.624, 14.947], [6.168, 10.402, 9.319], [9.848, 2.943, 7.79], [9.446, 10.3, 8.028], [5.268, 0.858, 17.394], [4.066, 5.213, 5.611], [0.996, 10.094, 13.299], [5.896, 3.523, 7.644], [5.955, 1.586, 5.718], [10.474, 4.151, 5.501], [6.244, 3.152, 6.098], [1.408, 8.662, 7.851], [2.59, 8.597, 5.61], [10.284, 9.016, 5.888], [8.441, 7.936, 7.388], [8.335, 3.68, 12.854], [9.508, 0.238, 10.836], [6.064, 0.06, 6.332], [7.864, 3.404, 5.911], [1.165, 8.214, 6.318], [2.559, 4.74, 5.164], [1.379, 4.453, 7.667], [7.608, 9.615, 9.497], [0.938, 7.977, 16.034], [1.242, 4.994, 6.115], [0.971, 6.608, 6.147], [2.41, 6.706, 9.157], [8.9, 0.564, 12.301], [9.281, 9.745, 9.554], [5.174, 9.35, 10.074], [6.728, 3.9, 9.944], [9.262, 3.897, 6.575], [3.867, 6.323, 8.404], [0.97, 8.616, 12.701], [5.434, 0.229, 7.831], [4.122, 8.143, 6.016], [2.478, 8.891, 10.398], [6.134, 4.733, 8.705], [9.126, 5.378, 7.217], [7.634, 10.082, 6.175], [3.843, 5.244, 7.21], [4.112, 2.861, 17.707], [5.93, 8.083, 21.53], [5.929, 10.806, 21.336], [0.746, 3.198, 17.066], [9.43, 8.083, 21.528], [7.682, 5.597, 23.291], [0.614, 8.034, 18.053], [2.301, 1.914, 17.732], [9.432, 10.806, 21.336], [0.679, 3.156, 23.341], [9.43, 4.304, 22.918], [9.52, 5.339, 19.206], [7.927, 2.754, 17.877], [4.179, 5.597, 23.291], [9.428, 2.832, 21.528], [4.471, 7.983, 17.924], [4.179, 8.405, 23.343], [7.679, 3.155, 23.346], [9.624, 10.773, 19.246], [0.681, 1.475, 19.784], [7.439, 1.564, 16.189], [9.431, 9.553, 22.92], [0.68, 8.405, 23.342], [0.68, 10.848, 23.293], [9.123, 9.322, 17.8], [2.488, 5.466, 19.16], [6.059, 3.518, 17.957], [6.149, 8.451, 16.468], [7.685, 6.654, 19.576], [5.782, 6.33, 17.661], [0.68, 9.472, 19.506], [0.679, 5.598, 23.291], [2.43, 4.303, 22.917], [7.692, 7.742, 17.756], [4.293, 6.71, 19.701], [5.562, 10.829, 14.681], [7.68, 10.846, 23.293], [4.133, 1.534, 19.63], [1.755, 10.084, 14.732], [9.431, 5.557, 21.333], [9.154, 4.1, 17.083], [2.43, 10.806, 21.336], [5.93, 5.557, 21.335], [5.93, 2.832, 21.53], [7.636, 1.194, 19.434], [5.93, 4.304, 22.918], [7.679, 6.968, 21.817], [3.93, 9.536, 19.091], [9.746, 1.647, 17.74], [0.677, 6.688, 19.727], [2.43, 2.832, 21.528], [4.938, 2.635, 15.75], [4.18, 3.156, 23.344], [4.179, 1.717, 21.819], [5.97, 5.144, 19.262], [7.68, 8.405, 23.345], [2.429, 5.557, 21.334], [2.43, 9.553, 22.918], [4.089, 4.203, 19.308], [0.745, 4.274, 18.894], [0.679, 6.967, 21.817], [5.931, 9.554, 22.92], [0.678, 1.717, 21.818], [2.429, 8.084, 21.526], [4.18, 10.847, 23.294], [3.617, 8.474, 16.042], [4.068, 9.68, 12.372], [2.313, 10.868, 19.12], [1.644, 3.577, 11.897], [7.679, 1.718, 21.819], [4.179, 6.968, 21.817], [5.699, 10.662, 19.256], [0.645, 4.967, 15.91], [2.686, 3.557, 14.409], [5.971, 6.896, 15.245], [9.908, 4.086, 13.658], [2.511, 7.07, 17.97], [5.825, 9.608, 13.201], [9.552, 6.744, 17.769], [5.0, 3.685, 13.719], [9.49, 0.387, 15.808], [6.375, 8.883, 18.849], [2.508, 5.368, 15.207], [0.989, 2.827, 13.581], [1.79, 9.846, 17.358], [7.807, 6.539, 15.952], [9.238, 5.346, 15.132], [0.398, 2.11, 15.364], [7.93, 4.088, 19.467], [2.621, 2.27, 10.877], [7.442, 10.435, 12.502], [7.593, 4.376, 14.211], [1.53, 0.968, 12.584], [1.927, 6.398, 13.634]]}, "run_times": ["melt and quench of 2 cells with the learned potential PET-MAD, 64 runs (166 atoms): 2,030 to 5,473 s each on 4 vCPUs (AMD EPYC, Intel Xeon).", "r²SCAN relaxation, 126 runs (166 atoms): 122 to 878 s each on 16 vCPUs (AMD EPYC, Intel Xeon).", "HSE06 single point, 4 runs (166 atoms): 543 to 712 s each on 16 vCPUs (AMD EPYC, Intel Xeon)."]}